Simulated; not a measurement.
{"material": "amorphous SiO₂/largely crystalline HfO₂ with an oxide layer of 75% Yb and 25% Ta", "family": "dipole layers between amorphous silica and largely crystalline hafnia", "design": {"dopant": "Yb", "codopant": "Ta", "share": 25}, "added_cations_1e14_per_cm2": {"Ta": 1.81, "Yb": 5.44}, "method": "Learned potentials made this structure. NEP89 quenched the two films, and PET-MAD relaxed them, and then, with every mass set to 25 u, melted the middle of the stack at 5000 K, held it at 3200 K for 4.5 ps, cooled it to 1400 K in 9 ps and then to 100 K, and relaxed it. r²SCAN in VASP at 420 eV (PAW, Γ point, dipole correction) then relaxed it for up to 12 steps, towards 0.12 eV/Å. Atoms tagged 0 stayed where the potentials put them, and those tagged 2 moved as one body. A threshold shift is the vacuum step of a blank, which is the same stack with a layer of HfO₂, less this stack's. The learned potential is poor for open 4f shells, so it melted Lu in place of Yb, and only the DFT relaxation tells the two apart. There Yb is trivalent, with its 4f electrons held in the core, so their levels are left out of the gap. Our DFT code has no PAW file of Eu, Gd or Yb with 4f in the core, so VASP calculated these cells. The undoped ones are our DFT code's.", "check_against_measurements": "This method missed its check: for six elements, differences between mean shifts were 0.32 V off, where 0.25 was allowed and predicting no change gives 0.44. That supports a large change's direction, and not its size. The other quantities are unchecked. No measured shift was compared for Yb.", "limits": "There is no silicon channel, gate metal or fixed charge, and the layer was put at the interface by hand. The potentials have no explicit long-range electrostatics. PET-MAD's energies favour large dipoles more than r²SCAN's do, so it probably exaggerates differences between layers. The slab's free faces can set its gap. The melt's height is fixed by an assumed volume for each oxide, which the added thickness mostly repeats.", "note": "This is one small glass. Its step scatters from glass to glass by 0.6 to 1.2 V, depending on the layer, so only the mean of many is a prediction. A state's shares are of its weight inside VASP's PAW spheres, and another division would give other shares.", "zero_of_the_shifts": "The blank only adds HfO₂ to HfO₂, which should shift nothing, yet its vacuum step lies 0.26 ± 0.05 V from that of the stack with no layer, for an unknown cause. So the zero of these shifts is unsure by about that much, and those from the blank were mostly more negative than the measured ones.", "threshold_shift_of_all_cells_V": {"mean": 0.003, "standard_error": 0.075, "cells": 128, "mean_from_the_stack_with_no_layer": 0.268}, "r2SCAN": {"vacuum_step_hafnia_less_silica_eV": -1.121, "slab_gap_eV": 3.981, "highest_filled_state_shares": {"Si": 0.0, "O": 0.83, "Hf": 0.0, "Yb": 0.17, "Ta": 0.0}, "lowest_empty_state_shares": {"Si": 0.01, "O": 0.2, "Hf": 0.53, "Yb": 0.18, "Ta": 0.09}, "threshold_shift_V": -0.901, "largest_force_left_eV_per_angstrom": 0.28, "dopants": {"Ta": {"effective_coordination_number": 4.44, "oxygen_bond_angstrom": 1.914, "share_of_its_oxygens_on_Si": 0.3, "share_of_its_oxygens_on_Hf": 0.4}, "Yb": {"effective_coordination_number": 4.85, "oxygen_bond_angstrom": 2.19, "share_of_its_oxygens_on_Si": 0.43, "share_of_its_oxygens_on_Hf": 0.35}}, "Si_O_Si_bridges": 43, "oxygens_on_one_Si": 10, "O_O_bonds": 0}, "structure_from_the_learned_potentials": {"cell_angstrom": [10.5, 10.5, 29.0], "elements": "Si O Si O Si O Si Si O O O Si O Si O O O Si O O O O Si O Si O O O O Si O O O O O O Si Si Si Si Si O O O O O Si O O O O O O O O O Si O O O Si Si O O O Si O Si O O Si Si O O Hf Hf O O Hf O Hf O O O O Hf Hf O Hf O Hf O O Hf O O O O O Hf O Hf O O O O Hf O O O O Hf O O Hf O O Hf Hf O O Hf O Hf Hf O Hf O O O Hf O O O Hf O O O O O O Hf Hf O Yb Yb O Yb O Yb O O O O O O Yb O O O Ta O O Ta Yb O", "tags": "0101000011111101111111011001100100101110100001111000001000010100110100101212211221211221122211122111212111112212111122111222121212212212221212221111111111111111111111", "positions_angstrom": [[3.743, 9.258, 7.171], [3.803, 1.249, 10.796], [0.996, 9.025, 6.33], [2.164, 2.306, 9.522], [5.669, 6.847, 7.337], [3.729, 0.395, 7.385], [1.188, 6.043, 6.01], [9.689, 3.949, 5.779], [5.992, 9.636, 10.709], [0.279, 2.801, 13.822], [4.301, 6.464, 18.061], [8.677, 1.265, 9.261], [1.46, 7.415, 10.113], [1.043, 6.068, 10.95], [6.398, 7.084, 8.762], [8.814, 5.109, 14.919], [2.411, 1.499, 14.464], [3.797, 4.784, 11.881], [0.347, 4.976, 9.936], [8.628, 10.43, 10.183], [4.248, 3.643, 12.954], [2.741, 9.003, 12.709], [3.985, 4.706, 6.132], [7.817, 9.614, 12.536], [2.122, 1.049, 10.602], [5.349, 4.508, 5.206], [6.988, 3.467, 7.04], [8.668, 2.667, 10.186], [1.373, 1.344, 11.966], [10.188, 5.199, 8.445], [9.614, 4.097, 7.406], [4.614, 6.146, 12.215], [8.946, 6.193, 8.729], [3.477, 3.138, 6.37], [2.2, 5.2, 11.812], [4.702, 2.614, 8.452], [5.627, 2.699, 13.047], [7.628, 4.698, 13.864], [3.784, 2.633, 9.784], [4.295, 1.884, 7.067], [7.768, 3.714, 11.094], [2.595, 9.152, 6.022], [4.532, 5.652, 7.382], [8.241, 4.316, 5.074], [0.747, 9.041, 7.94], [4.059, 4.078, 10.433], [5.244, 6.754, 13.62], [8.003, 7.827, 10.599], [0.157, 6.542, 12.216], [8.18, 1.117, 6.035], [0.695, 7.567, 5.663], [9.844, 1.242, 8.045], [0.072, 10.287, 5.842], [0.232, 5.026, 5.193], [1.684, 10.095, 10.094], [2.716, 5.594, 5.607], [6.854, 4.629, 5.888], [5.634, 1.477, 6.255], [7.288, 1.22, 8.446], [6.747, 6.065, 13.748], [9.772, 1.103, 6.393], [7.546, 9.392, 10.939], [5.046, 8.304, 6.835], [3.22, 8.6, 8.564], [7.351, 5.109, 10.355], [7.663, 6.561, 9.642], [6.85, 6.189, 6.398], [1.738, 8.737, 9.202], [0.929, 5.877, 7.621], [10.278, 2.436, 5.595], [1.019, 1.398, 13.566], [7.044, 1.832, 6.95], [7.033, 8.316, 19.604], [3.134, 3.07, 21.914], [5.435, 1.509, 18.365], [1.886, 6.562, 23.5], [5.989, 4.816, 23.924], [10.064, 8.365, 16.733], [2.926, 9.898, 19.715], [0.739, 4.812, 23.926], [1.886, 3.064, 23.5], [4.307, 1.27, 20.042], [8.384, 3.063, 21.914], [9.499, 1.338, 20.294], [2.292, 4.089, 15.772], [9.797, 8.312, 22.396], [7.136, 3.064, 23.501], [4.322, 8.22, 20.278], [2.92, 3.058, 19.82], [0.741, 8.312, 23.92], [4.548, 8.316, 22.396], [5.663, 10.066, 22.11], [4.362, 4.936, 20.298], [5.609, 4.859, 18.659], [9.572, 4.846, 20.297], [0.741, 1.314, 23.923], [8.383, 6.567, 21.914], [7.04, 4.846, 20.099], [8.899, 8.151, 14.505], [5.695, 8.357, 18.002], [3.182, 4.818, 23.872], [8.14, 6.569, 19.768], [0.412, 6.56, 22.11], [0.34, 10.459, 14.018], [6.485, 10.278, 18.126], [1.571, 6.456, 18.073], [7.996, 10.197, 19.678], [9.515, 8.295, 20.113], [0.414, 3.064, 22.11], [3.132, 10.063, 21.912], [5.588, 8.371, 13.498], [9.798, 4.812, 22.397], [9.578, 3.129, 18.375], [6.929, 6.351, 17.98], [0.304, 1.339, 18.668], [1.807, 8.167, 20.045], [8.433, 1.318, 23.872], [1.884, 10.062, 23.497], [0.344, 8.159, 18.569], [1.826, 1.312, 20.017], [7.809, 0.15, 15.177], [9.798, 1.315, 22.396], [5.99, 1.314, 23.926], [7.134, 6.565, 23.499], [8.122, 3.058, 19.794], [3.183, 8.314, 23.871], [3.058, 6.596, 19.779], [3.182, 1.316, 23.865], [3.883, 1.462, 16.883], [8.43, 4.815, 23.869], [4.548, 4.816, 22.397], [4.236, 3.39, 18.346], [8.433, 8.315, 23.872], [8.382, 10.066, 21.915], [0.336, 4.74, 18.721], [5.662, 3.065, 22.112], [3.133, 6.565, 21.914], [5.991, 8.317, 23.923], [8.495, 4.277, 12.497], [0.41, 10.063, 22.11], [6.709, 8.244, 16.136], [4.55, 1.314, 22.394], [7.136, 10.065, 23.501], [5.662, 6.566, 22.109], [9.745, 10.312, 15.954], [0.974, 8.329, 13.415], [6.616, 3.456, 14.147], [8.48, 6.902, 16.305], [1.813, 4.81, 20.068], [0.243, 4.921, 13.809], [6.957, 1.396, 19.986], [1.23, 6.619, 14.759], [6.708, 3.135, 18.181], [4.355, 6.454, 14.894], [6.436, 2.934, 11.606], [1.259, 9.963, 18.424], [4.564, 9.985, 12.242], [9.212, 0.055, 18.125], [9.512, 6.318, 18.232], [1.594, 3.072, 18.172], [2.36, 2.25, 16.195], [4.005, 9.44, 18.089], [5.314, 1.172, 13.308], [7.34, 9.119, 14.322], [2.756, 6.101, 16.132], [0.689, 1.344, 16.567]]}, "structure_after_r2SCAN": {"cell_angstrom": [10.5, 10.5, 29.0], "elements": "Si O Si O Si O Si Si O O O Si O Si O O O Si O O O O Si O Si O O O O Si O O O O O O Si Si Si Si Si O O O O O Si O O O O O O O O O Si O O O Si Si O O O Si O Si O O Si Si O O Hf Hf O O Hf O Hf O O O O Hf Hf O Hf O Hf O O Hf O O O O O Hf O Hf O O O O Hf O O O O Hf O O Hf O O Hf Hf O O Hf O Hf Hf O Hf O O O Hf O O O Hf O O O O O O Hf Hf O Yb Yb O Yb O Yb O O O O O O Yb O O O Ta O O Ta Yb O", "tags": "0101000011111101111111011001100100101110100001111000001000010100110100101212211221211221122211122111212111112212111122111222121212212212221212221111111111111111111111", "positions_angstrom": [[3.743, 9.258, 7.171], [3.74, 1.298, 10.79], [0.996, 9.025, 6.33], [2.175, 2.314, 9.382], [5.669, 6.847, 7.337], [3.729, 0.395, 7.385], [1.188, 6.043, 6.01], [9.689, 3.949, 5.779], [5.994, 9.692, 10.618], [0.303, 2.81, 13.817], [4.57, 6.452, 17.754], [8.688, 1.263, 9.239], [1.463, 7.425, 10.111], [1.076, 6.066, 10.944], [6.398, 7.084, 8.762], [9.008, 5.188, 14.762], [2.539, 1.534, 14.107], [3.892, 4.834, 11.816], [0.374, 4.979, 9.932], [8.66, 10.405, 10.114], [4.36, 3.721, 12.908], [2.779, 9.102, 12.558], [3.985, 4.706, 6.132], [7.819, 9.73, 12.439], [2.071, 1.092, 10.496], [5.349, 4.508, 5.206], [6.988, 3.467, 7.04], [8.717, 2.674, 10.118], [1.206, 1.509, 11.756], [10.188, 5.199, 8.445], [9.614, 4.097, 7.406], [4.754, 6.192, 12.03], [8.946, 6.193, 8.729], [3.477, 3.138, 6.37], [2.28, 5.241, 11.808], [4.702, 2.614, 8.452], [5.74, 2.771, 13.01], [7.816, 4.765, 13.713], [3.766, 2.655, 9.752], [4.295, 1.884, 7.067], [7.823, 3.719, 11.02], [2.595, 9.152, 6.022], [4.532, 5.652, 7.382], [8.241, 4.316, 5.074], [0.747, 9.041, 7.94], [4.055, 4.097, 10.38], [5.444, 6.79, 13.411], [7.989, 7.839, 10.591], [0.22, 6.528, 12.228], [8.18, 1.117, 6.035], [0.695, 7.567, 5.663], [9.844, 1.242, 8.045], [0.072, 10.287, 5.842], [0.232, 5.026, 5.193], [1.66, 10.118, 10.051], [2.716, 5.594, 5.607], [6.854, 4.629, 5.888], [5.634, 1.477, 6.255], [7.288, 1.22, 8.446], [6.968, 6.153, 13.508], [9.772, 1.103, 6.393], [7.544, 9.419, 10.865], [5.046, 8.304, 6.835], [3.22, 8.6, 8.564], [7.344, 5.106, 10.311], [7.661, 6.566, 9.639], [6.85, 6.189, 6.398], [1.739, 8.741, 9.199], [0.929, 5.877, 7.621], [10.278, 2.436, 5.595], [1.043, 1.453, 13.381], [7.044, 1.832, 6.95], [7.382, 8.336, 19.34], [3.479, 3.073, 21.557], [5.734, 1.545, 18.025], [2.231, 6.565, 23.144], [6.334, 4.819, 23.568], [10.279, 8.439, 16.533], [3.188, 9.936, 19.388], [1.084, 4.816, 23.57], [2.231, 3.067, 23.144], [4.611, 1.292, 19.692], [8.729, 3.066, 21.558], [9.802, 1.359, 19.977], [2.322, 4.162, 15.4], [10.142, 8.315, 22.04], [7.481, 3.068, 23.144], [4.704, 8.202, 19.888], [3.237, 3.061, 19.478], [1.086, 8.316, 23.564], [4.893, 8.319, 22.039], [6.008, 10.069, 21.754], [4.688, 4.936, 19.961], [5.934, 4.864, 18.337], [9.896, 4.845, 19.965], [1.086, 1.318, 23.567], [8.728, 6.57, 21.557], [7.363, 4.844, 19.771], [9.04, 8.351, 14.368], [5.897, 8.38, 17.869], [3.527, 4.821, 23.516], [8.454, 6.58, 19.46], [0.757, 6.564, 21.754], [0.411, 10.503, 13.81], [6.704, 10.273, 17.912], [1.862, 6.457, 17.805], [8.259, 10.244, 19.389], [9.856, 8.264, 19.811], [0.759, 3.068, 21.753], [3.477, 10.067, 21.556], [5.666, 8.422, 13.357], [10.144, 4.815, 22.041], [9.892, 3.14, 18.054], [7.211, 6.391, 17.727], [0.594, 1.35, 18.368], [2.159, 8.169, 19.731], [8.778, 1.321, 23.515], [2.23, 10.066, 23.141], [0.658, 8.14, 18.285], [2.134, 1.345, 19.69], [7.864, 0.263, 15.086], [10.144, 1.318, 22.04], [6.335, 1.317, 23.569], [7.479, 6.568, 23.143], [8.432, 3.074, 19.458], [3.528, 8.318, 23.514], [3.359, 6.578, 19.463], [3.527, 1.319, 23.509], [4.1, 1.531, 16.519], [8.775, 4.819, 23.512], [4.893, 4.819, 22.04], [4.556, 3.403, 18.022], [8.778, 8.318, 23.516], [8.727, 10.069, 21.558], [0.635, 4.741, 18.406], [6.007, 3.068, 21.755], [3.478, 6.568, 21.557], [6.336, 8.32, 23.566], [8.622, 4.267, 12.362], [0.755, 10.066, 21.754], [6.863, 8.261, 15.956], [4.895, 1.318, 22.038], [7.481, 10.068, 23.145], [6.007, 6.57, 21.752], [9.854, 10.356, 15.728], [1.047, 8.384, 13.302], [6.748, 3.576, 14.07], [8.703, 6.98, 16.077], [2.132, 4.803, 19.73], [0.546, 4.926, 13.83], [7.245, 1.448, 19.651], [1.445, 6.761, 14.666], [7.021, 3.155, 17.842], [4.594, 6.371, 14.677], [6.498, 2.944, 11.547], [1.492, 9.969, 18.189], [4.612, 10.083, 12.186], [9.433, 0.152, 17.843], [9.81, 6.311, 17.919], [1.899, 3.084, 17.838], [2.549, 2.279, 15.856], [4.227, 9.475, 17.769], [5.415, 1.245, 13.29], [7.398, 9.224, 14.231], [3.008, 6.099, 15.907], [0.966, 1.282, 16.299]]}, "run_times": ["melt and quench of 2 cells with the learned potential PET-MAD, 64 runs (166 atoms): 2,061 to 5,567 s each on 4 vCPUs (AMD EPYC, Intel Xeon).", "r²SCAN relaxation in VASP, 128 runs (166 atoms): 935 to 7,889 s each on 16 vCPUs (AMD EPYC, Intel Xeon).", "HSE06 single point in VASP, 4 runs (166 atoms): 1,552 to 1,945 s each on 16 vCPUs (AMD EPYC)."]}